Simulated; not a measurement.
{"material": "amorphous SiO₂/largely crystalline HfO₂ with an oxide layer of Gd, at 10.9×10¹⁴ cations/cm²", "family": "thinner and thicker dipole layers between amorphous silica and largely crystalline hafnia", "design": {"dopant": "Gd", "codopant": null, "share": 50, "cations": 12}, "added_cations_1e14_per_cm2": {"Gd": 10.88}, "method": "Learned potentials made this structure. NEP89 quenched the two films, and PET-MAD relaxed them, and then, with every mass set to 25 u, melted the middle of the stack at 5000 K, held it at 3200 K for 4.5 ps, cooled it to 1400 K in 9 ps and then to 100 K, and relaxed it. r²SCAN in VASP at 420 eV (PAW, Γ point, dipole correction) then relaxed it for up to 12 steps, towards 0.12 eV/Å. Atoms tagged 0 stayed where the potentials put them, and those tagged 2 moved as one body. A threshold shift is the vacuum step of a blank, which is the same stack with a layer of HfO₂, less this stack's. The learned potential is poor for open 4f shells, so it melted Y in place of Gd, and only the DFT relaxation tells the two apart. There Gd is trivalent, with its 4f electrons held in the core, so their levels are left out of the gap. Our DFT code has no PAW file of Eu, Gd or Yb with 4f in the core, so VASP calculated these cells. The undoped ones are our DFT code's. The blank's layer has as many cations as this one. What HSE06 adds to the blank is taken from a blank with eight. No cell was tested for whether bonds still join the silica to the hafnia.", "check_against_measurements": "At this dose the method failed its check. With La, Al and Y, mean shifts from the blank were 0.37 V off, where predicting no shift gives 0.29, though the three came out in the measured order. From the stack with no layer, which wasn't the check's zero, they were 0.20 V off. The measured values were interpolated or scaled from other doses, and the other elements and quantities are unchecked at this one. Measured with Gd alone, in other stacks: about −0.35 V from a cap of unknown dose, though +0.11 V without the gate's silicon overlayer (Caraveo-Frescas et al., Applied Physics Letters, 2012).", "limits": "There is no silicon channel, gate metal or fixed charge, and the layer was put at the interface by hand. The potentials have no explicit long-range electrostatics. PET-MAD's energies favour large dipoles more than r²SCAN's do, so it probably exaggerates differences between layers. The slab's free faces can set its gap. The melt's height is fixed by an assumed volume for each oxide, which the added thickness mostly repeats.", "note": "This is one small glass. Its step scatters from glass to glass by 0.6 to 1.2 V, depending on the layer, so only the mean of many is a prediction. A state's shares are of its weight inside VASP's PAW spheres, and another division would give other shares.", "zero_of_the_shifts": "The blank only adds HfO₂ to HfO₂, which should shift nothing, yet its vacuum step lies 0.41 ± 0.05 V from that of the stack with no layer, for an unknown cause. So the zero of these shifts is unsure by about that much, and those from the blank were mostly more negative than the measured ones.", "threshold_shift_of_all_cells_V": {"mean": -0.701, "standard_error": 0.078, "cells": 128, "mean_from_the_stack_with_no_layer": -0.291}, "r2SCAN": {"vacuum_step_hafnia_less_silica_eV": -1.85, "slab_gap_eV": 3.765, "highest_filled_state_shares": {"Si": 0.0, "O": 0.88, "Hf": 0.0, "Gd": 0.12}, "lowest_empty_state_shares": {"Si": 0.0, "O": 0.15, "Hf": 0.85, "Gd": 0.0}, "threshold_shift_V": -0.4, "largest_force_left_eV_per_angstrom": 0.203, "dopants": {"Gd": {"effective_coordination_number": 5.0, "oxygen_bond_angstrom": 2.251, "share_of_its_oxygens_on_Si": 0.5, "share_of_its_oxygens_on_Hf": 0.52}}, "Si_O_Si_bridges": 39, "oxygens_on_one_Si": 19, "O_O_bonds": 0}, "structure_from_the_learned_potentials": {"cell_angstrom": [10.5, 10.5, 31.0], "elements": "Si O O O O Si Si O O O Si O Si O O Si Si O Si Si O O O O O O O Si O O Si O O O O O O O Si O Si Si O O Si O Si O O O O Si O O O O Si O O O Si O O Si O O Si O O Si Si Si O Hf Hf O O O O O O O O Hf O Hf O O O O O Hf O Hf O Hf O O O O O Hf Hf O O Hf Hf O O O O O Hf Hf O O O O Hf Hf O O O O Hf Hf O O O O Hf Hf O O Hf Hf O Hf Hf O O O Hf O O O O O Gd O Gd Gd O Gd Gd Gd Gd O O Gd Gd O O O O O Gd O O Gd O O Gd O", "tags": "000001011011011100101010101100101100001101100101011011011110000110100100221222121111112221212121122121112212111222111122122112111222222112212211111111111111111111111111111111", "positions_angstrom": [[2.89, 8.423, 6.007], [7.888, 6.806, 6.355], [8.286, 2.009, 7.334], [9.665, 8.575, 5.859], [4.387, 8.602, 5.432], [0.785, 2.498, 12.661], [6.776, 9.222, 8.888], [4.215, 3.241, 10.132], [0.743, 4.179, 12.857], [8.072, 8.752, 8.025], [9.174, 8.785, 11.634], [10.177, 5.159, 10.755], [1.938, 3.24, 7.074], [5.541, 5.225, 12.651], [7.859, 7.296, 14.967], [8.914, 5.965, 10.141], [1.843, 8.073, 8.548], [3.144, 2.26, 6.594], [9.118, 8.398, 14.697], [1.388, 6.0, 6.549], [7.094, 0.024, 9.806], [4.971, 0.527, 5.842], [6.729, 1.778, 16.006], [1.742, 9.541, 5.65], [7.573, 5.329, 10.793], [8.966, 5.626, 8.543], [9.129, 7.52, 10.596], [0.988, 5.264, 11.66], [0.643, 9.047, 8.007], [0.4, 2.81, 6.77], [0.356, 0.753, 10.277], [2.182, 4.626, 6.311], [3.896, 6.993, 12.0], [7.751, 1.346, 12.532], [7.006, 9.18, 5.597], [5.868, 2.868, 6.286], [1.496, 6.551, 8.08], [10.315, 5.756, 6.251], [2.451, 7.817, 11.722], [6.244, 8.003, 9.801], [8.16, 8.385, 6.43], [6.894, 0.451, 11.425], [7.684, 9.381, 11.937], [10.125, 0.452, 6.379], [8.85, 5.644, 6.92], [1.931, 0.524, 10.228], [0.329, 9.528, 6.469], [2.241, 8.066, 10.113], [4.987, 1.571, 8.346], [0.025, 1.993, 11.342], [3.993, 5.498, 9.032], [9.874, 1.693, 7.351], [10.082, 9.939, 10.919], [5.468, 10.443, 12.138], [2.157, 7.042, 5.572], [5.01, 7.282, 14.438], [4.422, 6.135, 13.4], [2.293, 4.755, 10.897], [1.293, 6.763, 12.191], [5.635, 9.435, 7.762], [4.702, 1.822, 6.753], [6.578, 3.609, 8.648], [3.113, 8.473, 7.624], [6.855, 2.889, 17.186], [0.263, 2.056, 14.104], [1.97, 3.516, 8.659], [3.083, 4.307, 9.57], [10.328, 1.296, 8.836], [8.047, 4.34, 6.456], [5.554, 2.593, 9.464], [7.188, 3.207, 7.178], [5.518, 9.542, 6.148], [3.486, 2.162, 23.741], [10.485, 0.691, 25.134], [3.371, 9.977, 21.418], [6.981, 2.161, 23.745], [5.23, 4.649, 25.51], [5.236, 7.09, 25.561], [3.845, 1.191, 20.469], [5.237, 9.898, 25.507], [6.821, 6.331, 19.808], [3.248, 5.402, 14.195], [8.698, 3.503, 21.891], [1.943, 2.263, 20.298], [1.961, 7.702, 17.661], [1.873, 7.455, 19.851], [10.482, 4.689, 23.554], [10.48, 7.412, 23.748], [10.49, 9.94, 23.549], [6.696, 1.427, 20.519], [1.738, 9.895, 25.505], [0.033, 4.896, 21.318], [3.483, 4.69, 23.555], [3.492, 5.074, 21.43], [10.483, 2.164, 23.747], [5.28, 7.595, 20.011], [1.765, 8.659, 21.791], [3.484, 7.41, 23.751], [8.731, 4.649, 25.509], [3.58, 6.347, 19.762], [6.988, 7.408, 23.742], [4.657, 1.033, 16.414], [5.195, 2.658, 20.042], [6.89, 8.845, 19.658], [1.738, 1.837, 25.557], [3.486, 0.691, 25.132], [6.945, 5.13, 21.458], [8.729, 7.093, 25.568], [0.239, 6.199, 19.397], [8.838, 5.984, 21.416], [1.393, 1.447, 18.582], [3.49, 9.935, 23.55], [6.984, 5.942, 25.138], [8.732, 3.279, 24.036], [5.199, 6.245, 21.698], [5.179, 3.64, 21.876], [3.38, 3.686, 19.888], [9.193, 0.723, 20.768], [6.982, 0.693, 25.136], [8.733, 8.529, 24.033], [3.638, 2.289, 15.478], [1.731, 4.645, 25.509], [8.737, 9.902, 25.501], [10.455, 3.334, 19.873], [7.008, 6.405, 16.621], [1.733, 8.526, 24.033], [8.891, 8.725, 21.838], [1.701, 3.559, 21.906], [0.874, 4.403, 16.431], [5.231, 1.842, 25.564], [5.232, 3.281, 24.036], [5.236, 8.527, 24.034], [1.727, 7.087, 25.563], [6.984, 9.938, 23.552], [10.479, 5.941, 25.139], [8.44, 2.488, 20.184], [8.633, 6.689, 17.623], [1.734, 3.279, 24.034], [3.48, 5.94, 25.141], [6.892, 3.844, 19.928], [8.731, 1.842, 25.563], [6.985, 4.686, 23.554], [0.025, 9.884, 21.383], [3.18, 10.243, 17.011], [8.23, 9.762, 14.736], [8.155, 3.518, 14.179], [1.588, 0.707, 21.501], [5.5, 7.377, 17.51], [3.913, 8.255, 16.366], [8.256, 2.654, 18.054], [7.157, 10.058, 21.35], [2.182, 3.645, 14.757], [3.476, 8.885, 19.763], [0.282, 6.418, 17.076], [10.474, 2.735, 17.528], [8.695, 7.443, 19.748], [5.487, 6.197, 10.421], [5.471, 2.358, 18.006], [0.269, 8.994, 19.541], [8.685, 1.485, 14.646], [1.002, 10.02, 17.47], [2.386, 2.221, 12.744], [10.323, 8.223, 15.774], [6.724, 4.453, 16.782], [5.162, 8.956, 21.788], [10.156, 0.923, 16.525], [6.317, 9.044, 13.784], [2.571, 9.177, 12.53], [6.257, 2.059, 10.814], [7.237, 3.646, 12.405], [9.644, 8.266, 13.129], [1.696, 6.075, 21.486], [3.341, 0.542, 11.787], [5.162, 9.898, 15.375]]}, "structure_after_r2SCAN": {"cell_angstrom": [10.5, 10.5, 31.0], "elements": "Si O O O O Si Si O O O Si O Si O O Si Si O Si Si O O O O O O O Si O O Si O O O O O O O Si O Si Si O O Si O Si O O O O Si O O O O Si O O O Si O O Si O O Si O O Si Si Si O Hf Hf O O O O O O O O Hf O Hf O O O O O Hf O Hf O Hf O O O O O Hf Hf O O Hf Hf O O O O O Hf Hf O O O O Hf Hf O O O O Hf Hf O O O O Hf Hf O O Hf Hf O Hf Hf O O O Hf O O O O O Gd O Gd Gd O Gd Gd Gd Gd O O Gd Gd O O O O O Gd O O Gd O O Gd O", "tags": "000001011011011100101010101100101100001101100101011011011110000110100100221222121111112221212121122121112212111222111122122112111222222112212211111111111111111111111111111111", "positions_angstrom": [[2.89, 8.423, 6.007], [7.888, 6.806, 6.355], [8.286, 2.009, 7.334], [9.665, 8.575, 5.859], [4.387, 8.602, 5.432], [0.831, 2.613, 12.599], [6.776, 9.222, 8.888], [4.228, 3.336, 10.082], [0.805, 4.285, 12.816], [8.072, 8.752, 8.025], [9.299, 8.858, 11.456], [10.27, 5.279, 10.737], [1.938, 3.24, 7.074], [5.481, 5.036, 12.47], [7.972, 7.169, 14.562], [8.995, 6.04, 10.106], [1.843, 8.073, 8.548], [3.144, 2.26, 6.594], [9.13, 8.354, 14.435], [1.388, 6.0, 6.549], [7.107, 0.098, 9.675], [4.971, 0.527, 5.842], [6.686, 1.653, 15.548], [1.742, 9.541, 5.65], [7.664, 5.445, 10.808], [8.966, 5.626, 8.543], [9.242, 7.611, 10.416], [1.08, 5.377, 11.64], [0.643, 9.047, 8.007], [0.4, 2.81, 6.77], [0.466, 0.838, 10.238], [2.182, 4.626, 6.311], [4.055, 7.062, 11.977], [7.93, 1.4, 12.259], [7.006, 9.18, 5.597], [5.868, 2.868, 6.286], [1.496, 6.551, 8.08], [10.315, 5.756, 6.251], [2.578, 7.887, 11.704], [6.246, 8.042, 9.85], [8.16, 8.385, 6.43], [6.972, 0.479, 11.288], [7.814, 9.446, 11.726], [10.125, 0.452, 6.379], [8.85, 5.644, 6.92], [2.043, 0.627, 10.17], [0.329, 9.528, 6.469], [2.29, 8.081, 10.105], [4.987, 1.571, 8.346], [0.081, 2.072, 11.291], [3.991, 5.511, 8.845], [9.874, 1.693, 7.351], [10.25, 10.0, 10.844], [5.593, 10.43, 12.035], [2.157, 7.042, 5.572], [5.337, 6.975, 14.36], [4.522, 6.045, 13.274], [2.375, 4.905, 10.83], [1.438, 6.842, 12.226], [5.635, 9.435, 7.762], [4.702, 1.822, 6.753], [6.578, 3.609, 8.648], [3.113, 8.473, 7.624], [6.742, 2.852, 16.649], [0.371, 2.135, 14.058], [1.97, 3.516, 8.659], [3.086, 4.368, 9.49], [10.328, 1.296, 8.836], [8.047, 4.34, 6.456], [5.529, 2.61, 9.446], [7.188, 3.207, 7.178], [5.518, 9.542, 6.148], [3.389, 2.204, 23.178], [10.388, 0.734, 24.572], [3.268, 9.99, 20.868], [6.884, 2.203, 23.183], [5.133, 4.691, 24.948], [5.139, 7.132, 24.999], [3.786, 1.213, 19.983], [5.14, 9.94, 24.944], [6.726, 6.353, 19.342], [3.275, 5.557, 14.135], [8.611, 3.511, 21.339], [1.884, 2.28, 19.752], [1.87, 7.602, 17.26], [1.774, 7.439, 19.395], [10.385, 4.732, 22.991], [10.383, 7.455, 23.186], [10.394, 9.983, 22.987], [6.634, 1.484, 19.964], [1.641, 9.938, 24.942], [-0.059, 4.902, 20.765], [3.386, 4.732, 22.993], [3.404, 5.078, 20.894], [10.386, 2.206, 23.185], [5.176, 7.578, 19.465], [1.66, 8.689, 21.279], [3.386, 7.453, 23.189], [8.634, 4.691, 24.947], [3.469, 6.346, 19.261], [6.891, 7.451, 23.18], [4.695, 0.809, 16.027], [5.115, 2.68, 19.514], [6.741, 8.853, 19.074], [1.64, 1.879, 24.995], [3.389, 0.733, 24.57], [6.849, 5.138, 20.929], [8.632, 7.136, 25.006], [0.144, 6.163, 18.944], [8.748, 5.98, 20.897], [1.42, 1.477, 18.024], [3.392, 9.978, 22.988], [6.887, 5.985, 24.575], [8.635, 3.321, 23.474], [5.09, 6.235, 21.172], [5.088, 3.649, 21.341], [3.313, 3.698, 19.346], [9.123, 0.743, 20.155], [6.885, 0.736, 24.574], [8.636, 8.571, 23.471], [3.804, 2.021, 14.936], [1.634, 4.688, 24.947], [8.64, 9.944, 24.939], [10.38, 3.319, 19.331], [6.839, 6.328, 16.108], [1.636, 8.569, 23.471], [8.793, 8.767, 21.304], [1.615, 3.569, 21.355], [1.017, 4.364, 16.138], [5.134, 1.884, 25.001], [5.136, 3.323, 23.473], [5.139, 8.569, 23.472], [1.63, 7.13, 25.001], [6.887, 9.981, 22.99], [10.382, 5.984, 24.577], [8.349, 2.521, 19.629], [8.474, 6.533, 17.138], [1.637, 3.321, 23.471], [3.384, 5.983, 24.578], [6.79, 3.878, 19.385], [8.634, 1.884, 25.0], [6.888, 4.729, 22.992], [-0.081, 9.919, 20.845], [3.158, 10.116, 16.583], [8.162, 9.656, 14.494], [8.277, 3.502, 14.106], [1.494, 0.709, 20.906], [5.396, 7.269, 17.165], [3.78, 8.066, 15.976], [8.149, 2.709, 17.517], [7.033, 10.087, 20.773], [2.415, 3.623, 14.615], [3.344, 8.884, 19.239], [0.181, 6.309, 16.648], [10.405, 2.686, 17.001], [8.599, 7.452, 19.21], [5.528, 6.124, 10.262], [5.392, 2.299, 17.508], [0.182, 8.96, 19.063], [8.72, 1.354, 14.397], [0.95, 9.917, 17.037], [2.434, 2.378, 12.576], [10.317, 8.268, 15.528], [6.467, 4.399, 16.236], [5.044, 8.959, 21.246], [9.987, 0.756, 16.211], [6.362, 8.856, 13.458], [2.744, 9.248, 12.505], [6.167, 2.049, 10.805], [7.355, 3.658, 12.303], [9.776, 8.323, 12.922], [1.607, 6.073, 20.995], [3.484, 0.681, 11.74], [5.172, 9.659, 15.046]]}, "run_times": ["melt and quench of 2 cells with the learned potential PET-MAD, 64 runs (174 atoms): 2,160 to 6,438 s each on 4 vCPUs (AMD EPYC, Intel Xeon).", "r²SCAN relaxation in VASP, 128 runs (174 atoms): 1,332 to 7,507 s each on 16 vCPUs (AMD EPYC, Intel Xeon).", "HSE06 single point in VASP, 4 runs (174 atoms): 1,498 to 1,744 s each on 16 vCPUs (AMD EPYC)."]}